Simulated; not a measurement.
{"formula": "Pt2ZnIn", "space_group": "I4/mmm", "property": "orbital make-up of the electronic states", "method": {"name": "r²SCAN, with Löwdin's projections of the states", "program": "our DFT code", "known_error": "In our tests on 61 crystals, our DFT code and VASP agreed within 0.05 eV on a centre and 1 point on a share nine times in ten, but another choice of orbitals often changes a share by 10 to 60% of itself, and typically moves a centre by 0.1 eV, or by 0.3 for an early metal's d and 0.7 for a metal's p."}, "notes": ["Our DFT code projects the states on free atoms' orbitals, made orthogonal by Löwdin's method, and our own script averages over energy, so counts and shares are approximate.", "A shell's centre is the mean energy of the middle 80% of its filled states, over all its element's atoms, and its marks are the means around their 10% and 90% points. Its count includes its share of the bonds, so a formally empty shell has one too.", "In our tests against measurement (in arXiv:1505.05245 and arXiv:2007.11150), r²SCAN put the d states of Zn and Cd 1.6 to 3.2 eV too high.", "Energies are from the Fermi level, and states are counted down to −12 eV, or −17 for Zn 3d, In 5s and In 5p. A shell may have gaps between its marks, so its centre is a mean and needn't be a level. Weight in a distant band can pull a mark far out, and the centre too.", "Densities of states are of both spins, and are converged to about 5%, except beside narrow peaks and in dips. Those at the Fermi level are averaged over about 0.1 eV, so beside a steep edge they take in its tail.", "The rest of the states lies in shells that aren't named, such as most elements' outer s, or in no orbital, as between the atoms. Most metals' empty p shells aren't projected on, so their neighbours' counts and shares take in part of that weight.", "These states are calculated without spin–orbit coupling, which would split In 5p and Pt 5d."], "values": {"filled_shells": {"Pt 5d": {"electrons_per_atom": 9.1, "centre_eV": -3.72, "lower_mark_eV": -5.9, "upper_mark_eV": -2.1}, "Zn 3d": {"electrons_per_atom": 10.0, "centre_eV": -7.9, "lower_mark_eV": -8.1, "upper_mark_eV": -7.2}, "In 5s": {"electrons_per_atom": 1.2, "centre_eV": -7.18, "lower_mark_eV": -9.9, "upper_mark_eV": -1.9}, "In 5p": {"electrons_per_atom": 2.5, "centre_eV": -4.75, "lower_mark_eV": -8.3, "upper_mark_eV": -1.0}}, "states_at_the_fermi_level_per_eV_per_atom": 0.22, "mean_states_per_eV_per_atom_in_ranges_from_the_fermi_level": {"−1.5 to 0 eV": 0.24, "−0.3 to 0 eV": 0.21, "0 to 0.3 eV": 0.24, "0 to 1.5 eV": 0.33}, "shares_at_the_fermi_level_percent": {"Pt 5d": 38, "In 5p": 33, "In 5s": 6, "Zn 3d": 1, "the rest": 23}, "states_at_the_fermi_level_per_eV_per_atom_of_its_element": {"Pt 5d": 0.17, "Zn 3d": 0.006, "In 5s": 0.05, "In 5p": 0.29}}, "structure": {"cell": {"a": 4.102, "c": 7.548}, "sites": [["Pt", "4d", 0, 0.5, 0.25], ["Zn", "2a", 0, 0, 0], ["In", "2b", 0, 0, 0.5]], "relaxed_in": "r²SCAN", "starting_structure": "a calculated one from the Alexandria database"}, "ground_state": {"method": "r²SCAN", "program": "our DFT code", "energy_above_hull_meV_per_atom": 85, "magnetic_order": "none"}, "notes_on_the_results": {"notes": ["Within 1.5 eV of the Fermi level the density of states, per eV and atom and averaged over about 0.1 eV, is highest (0.55) at +0.50 eV. It stays above half of that from +0.28 to +1.28 eV. Within 1.5 eV of the Fermi level it is lowest (0.20) at −0.30 eV."]}, "run_times": {"this_property": ["Our DFT code, r²SCAN single point with density of states (4 atoms, 10×10×10 k-mesh, 18×18×18 k-mesh for the density of states): 36 s on 4 vCPUs (Intel Xeon)."]}}